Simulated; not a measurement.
{"formula": "C8H3ClO3", "space_group": "P-1", "property": "spin–orbit splittings at the band edges", "method": {"name": "r²SCAN with spin–orbit coupling", "program": "dft", "known_error": "In our tests on 11 semiconductors with no atom heavier than tellurium, r²SCAN's split-off energies were typically 5% under the measured ones (in Carrier and Wei, arXiv:cond-mat/0403409), while its gaps are usually too narrow, and its spin splittings have had only one test against measurement (Sakano et al., arXiv:1205.3005)."}, "notes": ["The bands, and so the gap, were made self-consistent with spin–orbit coupling, with no atom moved.", "The crystal has an inversion, which with time reversal keeps every level twofold, so no band's spins are split.", "Coordinates of k are in the reciprocal axes of the conventional cell.", "The remaining notes are on the crystal's structure and ground state.", "In a crystal of molecules, the gap in r²SCAN+rVV10 was typically 35 to 45% narrower than by G₀W₀ in our tests."], "values": {"r²SCAN_gap_without_the_coupling_eV": 2.85, "r²SCAN_gap_with_the_coupling_eV": 2.85, "valence_top_at": "near k = (0, 0.38, 0.21)", "conduction_bottom_at": "zone-boundary point k = (0, 0.5, 0)", "valence_spin_splitting_meV": 0, "valence_spin_splitting_coefficient_α_eV_Å": 0, "conduction_spin_splitting_meV": 0, "conduction_spin_splitting_coefficient_α_eV_Å": 0}, "structure": {"cell": {"a": 6.845, "b": 7.646, "c": 13.924, "alpha": 76.68, "beta": 87.8, "gamma": 84.62}, "sites": [["C", "2i", 0.0058, 0.3754, 0.1582], ["C", "2i", 0.0327, 0.4651, 0.2388], ["C", "2i", 0.0499, 0.1984, 0.0072], ["C", "2i", 0.1088, 0.0339, 0.6754], ["C", "2i", 0.1288, 0.7091, 0.9751], ["C", "2i", 0.1553, 0.6159, 0.9], ["C", "2i", 0.1819, 0.2777, 0.1441], ["C", "2i", 0.2087, 0.1882, 0.0682], ["C", "2i", 0.2683, 0.1203, 0.6149], ["C", "2i", 0.3001, 0.159, 0.5137], ["C", "2i", 0.3185, 0.2978, 0.2185], ["C", "2i", 0.3221, 0.1049, 0.7794], ["C", "2i", 0.4001, 0.161, 0.6783], ["C", "2i", 0.3961, 0.725, 0.4568], ["C", "2i", 0.4288, 0.7612, 0.3549], ["C", "2i", 0.4711, 0.2382, 0.4782], ["H", "2i", 0.0646, 0.1352, 0.9451], ["H", "2i", 0.1975, 0.1276, 0.464], ["H", "2i", 0.2931, 0.5416, 0.8883], ["H", "2i", 0.3465, 0.1145, 0.0557], ["H", "2i", 0.3249, 0.7307, 0.3057], ["H", "2i", 0.5046, 0.2704, 0.3998], ["O", "2i", 0.0329, 0.0297, 0.3455], ["O", "2i", 0.0721, 0.4283, 0.7283], ["O", "2i", 0.1466, 0.0299, 0.7739], ["O", "2i", 0.2219, 0.4102, 0.2745], ["O", "2i", 0.3832, 0.1149, 0.8572], ["O", "2i", 0.4854, 0.2388, 0.2349], ["Cl", "2i", 0.1836, 0.6325, 0.5054], ["Cl", "2i", 0.3223, 0.7127, 0.0506]], "relaxed_in": "r²SCAN+rVV10", "starting_structure": "a measured one from the Crystallography Open Database"}, "ground_state": {"method": "r²SCAN+rVV10", "program": "dft", "energy_above_hull_meV_per_atom": 249, "magnetic_order": "none"}, "notes_on_the_results": {"notes": ["Without the coupling, neither edge is a threefold level that lies clear of the other bands, so no split-off energy is given.", "The remaining notes are on the crystal's structure and ground state.", "Its volume ends 7% smaller than in the measured structure from which it began. The calculation leaves out thermal and zero-point expansion."]}, "run_times": {"this_property": ["r²SCAN single point, 2 runs (60 atoms): 13 s (18 k-points) and 55 s (60 k-points) on 16 vCPUs (Intel Xeon).", "r²SCAN single point with band energies, 2 runs (60 atoms, 18 k-points): 46 s (bands at 46 k-points) and 70 s (bands at 96 k-points) on 16 vCPUs (Intel Xeon).", "r²SCAN+SOC single point with band energies (60 atoms, 18 k-points, with a search for the band edges over many further k-points): 71 s on 16 vCPUs (Intel Xeon).", "Together these used 68 vCPU-minutes."]}}